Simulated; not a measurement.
{"formula": "Ti5Co6In", "space_group": "Cmmm", "property": "Bader charges", "method": {"name": "r²SCAN, with Bader's analysis of the density", "program": "our DFT code", "known_error": "In our tests on over 100 crystals, our DFT code's and VASP's mean charges of an element differed by 0.01 e in the median, and by about 0.3 e at most, in perchlorates, where our DFT code's match a calculation with all the electrons."}, "notes": ["Sites are numbered by element in the order of the structure's list, and are given only where an element's atoms differ by 0.05 e or more.", "A Bader charge is not an oxidation state: in a salt it's usually smaller, and in an alloy it also counts how the atoms share the space.", "Our own script averages the atoms' charges, and gives any maximum of the density on a bond between two like atoms of a non-metal or metalloid to those atoms.", "Electrons between the atoms, as in an electride, count as an atom's unless the density has a maximum there.", "The remaining notes are on the crystal's structure and ground state.", "r²SCAN puts the magnetic metals Cr, Fe and Co too low in energy beside many of their compounds, so one that has been made can seem unstable, most of all where that element is among its competing phases.", "r²SCAN can give a metal moments that are too large, or that the real one lacks, and can choose the wrong order."], "structure": {"cell": {"a": 4.243, "b": 12.759, "c": 6.019}, "sites": [["Ti", "2a", 0, 0, 0], ["Ti", "4i", 0, 0.3326, 0], ["Ti", "4j", 0, 0.3359, 0.5], ["Co", "4l", 0, 0.5, 0.2311], ["Co", "8n", 0, 0.1738, 0.2445], ["In", "2d", 0, 0, 0.5]], "relaxed_in": "r²SCAN", "starting_structure": "a calculated one from the Alexandria database"}, "values": {"mean_charges_e": {"Ti": 1.35, "Co": -1.11, "In": -0.04}, "charges_of_unlike_sites_e": {"Co1": -1.07, "Co2": -1.14}, "mean_basin_volumes_Å3": {"Ti": 9.8, "Co": 16.1, "In": 17.1}}, "ground_state": {"method": "r²SCAN", "program": "our DFT code", "energy_above_hull_meV_per_atom": 3, "magnetic_order": "ferromagnetic"}, "run_times": {"this_property": ["Our DFT code, r²SCAN single point with Bader charges (12 atoms, 540 k-points, spin-polarised): 39 s on 16 vCPUs (AMD EPYC)."]}}